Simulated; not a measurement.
{"formula": "As2SeS2", "space_group": "P2_1/c", "property": "point defect", "of": {"defect": "F on S's site", "site": ["S", "4e", 0.3688, 0.6313, 0.3831]}, "method": {"name": "HSE06 supercell at one k-point, with the atoms held where r²SCAN+rVV10 left them after a search in PBEsol, and corrected for its size", "program": "VASP 6.6.1, with our DFT code for the band gap and the permittivities, and pydefect 0.10.1 for the correction", "known_error": "Twenty donors' levels were 0.13 eV from measured ones on average, but the eight deeper than 0.1 eV were 0.3 off and the worst 1.2."}, "notes": ["Charges from +1 to −1 were calculated, in a supercell of 60 atoms whose images lie 9.5 Å apart. There, at one mean-value k-point, away from Γ, VASP relaxed twelve defect structures with PBEsol, and then, with r²SCAN+rVV10, the best at each charge that the defect held. A relaxation stops, often at its first step in the second functional, once it is predicted to gain under 4 meV more in the first or 8 meV in the second, and that gain is counted. One that runs out of steps may have up to 50 meV left. The size correction (after Kumagai and Oba) uses a static permittivity of 7.8 to 15.4 by axis. Of two sites it is on the one that is lowest at a charge of +1, by 0.30 eV in PBEsol. Its other charges were started only there, and on another site its levels may differ.", "Only the nearest neighbours are listed, so longer bonds may be left out.", "The remaining notes are on the crystal's structure and ground state.", "The gap in r²SCAN+rVV10 is typically 20 to 30% too narrow, by our tests."], "caution": "The crystal's structure or ground state is in some doubt; see the notes after the results.", "values": {"host_band_gap_eV": 1.79, "stable_charges": [1, -1], "further_charges_may_be_stable": true, "transition_levels": [{"charges": "+1/-1", "above_valence_band_eV": 1.21, "below_conduction_band_eV": 0.58}]}, "structure": {"cell": {"a": 4.483, "b": 9.458, "c": 11.921, "beta": 107.48}, "sites": [["As", "4e", 0.053, 0.1288, 0.2785], ["As", "4e", 0.2881, 0.673, 0.9833], ["Se", "4e", 0.1802, 0.0825, 0.6633], ["S", "4e", 0.0602, 0.7044, 0.5987], ["S", "4e", 0.3688, 0.6313, 0.3831]], "relaxed_in": "r²SCAN+rVV10", "starting_structure": "a calculated one from the Alexandria database"}, "ground_state": {"method": "r²SCAN+rVV10", "program": "our DFT code", "energy_above_hull_meV_per_atom": 20, "magnetic_order": "none"}, "notes_on_the_results": {"notes": ["VASP then ran HSE06 on three of the defect's structures and on the perfect cell, with the atoms held. Those are the states that were stable in r²SCAN or might become so, and the hybrid hasn't tested any other charge. The valence-band top is the perfect cell's highest level, moved by r²SCAN's step from its k-point to the true top, and the gap of 1.8 eV is HSE06's by our DFT code.", "As the Fermi level rises through the gap, the defect's charge goes from +1 to −1. (+1/−1) lies 1.21 eV above the valence-band top and 0.58 eV below the conduction-band bottom. It takes more than one electron at once, but there the charge 0 lies 0.04 eV higher, so near that a negative U isn't shown.", "Counting from the valence-band top, the study from r²SCAN+rVV10's energies, in the same gap, has (+1/−1) at 1.19 eV.", "At a charge of +1, it has 1 As at 1.79 Å, where S had 2 As at 2.26 to 2.29 Å (of which 1 As is now 2.98 Å away), and lies 0.5 Å off the site. At a charge of −1, it has 1 As at 1.80 Å, where S had 2 As at 2.26 to 2.29 Å (of which 1 As is now 3.07 Å away), and lies 0.7 Å off the site.", "The remaining notes are on the crystal's structure and ground state.", "The crystal lies 20 meV per atom above another structure of this formula, one from our own calculations in space group P2_1/c too but with its atoms arranged differently."]}, "run_times": {"this_property": ["Our DFT code, r²SCAN single point, 2 runs (20 atoms): 12 s (20 k-points) and 32 s (84 k-points) on 4 vCPUs (Intel Xeon 6975P-C).", "Our DFT code, r²SCAN single point with band energies, 2 runs (20 atoms, 20 k-points): 24 s (bands at 19 k-points) and 32 s (bands at 63 k-points) on 4 vCPUs.", "Our DFT code, r²SCAN single point with band energies (20 atoms, 48 k-points, bands at 4 k-points): 7 s on 16 vCPUs (AMD EPYC).", "Our DFT code, HSE06 single point with band energies (20 atoms, 45 k-points, bands at 2 k-points): 4.6 min on 32 vCPUs (AMD EPYC).", "Our DFT code, r²SCAN DFPT Γ-point phonons, permittivity and Born charges with their ground state (20 atoms, 48 k-points, further k-points of its own for the field's response): 8 s on one H100 GPU.", "pydefect, finite-size charge corrections, 13 runs: 2 to 3 s each on 4 vCPUs, summing to 27 s.", "Its runs, timed or not, include those on the perfect crystal, and the semilocal search for the defect's structures."]}}